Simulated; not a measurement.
{"formula": "SnSO4", "space_group": "Pnma", "property": "electric field gradients and quadrupole couplings", "method": {"name": "r²SCAN+rVV10", "program": "dft", "known_error": "In our tests on 74 crystals, 83 quadrupole couplings of various elements lay typically 10% from the measured ones, and within 25% four times in five, though small ones can be far off."}, "notes": ["The gradients are for atoms at rest. Vzz is the tensor's principal value of largest size. A coupling is the size of eQVzz/h, for the isotope's tabulated quadrupole moment Q (Stone, IAEA, INDC(NDS)-0833, 2021). A site's number counts its element's sites in the structure's order.", "Spin–orbit coupling is left out, which can move the gradients at and beside Sn. In our tests it moved some heavy elements' by next to nothing, and Bi's in Bi₂Se₃ by over half.", "The remaining notes are on the crystal's structure and ground state.", "The gap in r²SCAN+rVV10 is typically 20 to 30% too narrow, by our tests."], "structure": {"cell": {"a": 8.75, "b": 5.339, "c": 7.093}, "sites": [["Sn", "4c", 0.2153, 0.25, 0.2167], ["S", "4c", 0.0775, 0.25, 0.6767], ["O", "4c", 0.2014, 0.25, 0.5317], ["O", "4c", 0.4244, 0.25, 0.9036], ["O", "8d", 0.1002, 0.0229, 0.7963]], "relaxed_in": "r²SCAN+rVV10", "starting_structure": "a calculated one from the Materials Project"}, "values": {"sites": {"Sn": {"Vzz_1e21_V_per_m2": -16.6, "asymmetry": 0.06}, "S": {"Vzz_1e21_V_per_m2": -2.17, "asymmetry": 0.66, "isotope": "33S", "quadrupole_coupling_size_MHz": 3.64, "highest_NQR_line_MHz": 1.95}, "O1": {"Vzz_1e21_V_per_m2": 14.1, "asymmetry": 0.19, "Vzz_axis": "towards a neighbouring S", "isotope": "17O", "quadrupole_coupling_size_MHz": 8.71, "highest_NQR_line_MHz": 2.59}, "O2": {"Vzz_1e21_V_per_m2": 13.0, "asymmetry": 0.09, "Vzz_axis": "towards a neighbouring S", "isotope": "17O", "quadrupole_coupling_size_MHz": 8.06, "highest_NQR_line_MHz": 2.41}, "O3": {"Vzz_1e21_V_per_m2": 13.5, "asymmetry": 0.28, "Vzz_axis": "towards a neighbouring S", "isotope": "17O", "quadrupole_coupling_size_MHz": 8.35, "highest_NQR_line_MHz": 2.47}}}, "ground_state": {"method": "r²SCAN+rVV10", "program": "dft", "energy_above_hull_meV_per_atom": 54, "magnetic_order": "none"}, "notes_on_the_results": {"notes": ["By Löwdin's projections, O1's p orbital along the axis of Vzz holds 1.43 electrons, and the two across it 1.79 each on average; O2's p orbital along the axis of Vzz holds 1.45 electrons, and the two across it 1.77 each on average; O3's p orbital along the axis of Vzz holds 1.43 electrons, and the two across it 1.77 each on average. These counts move charge from anions to cations, so they compare only between sites with like neighbours, and to about 0.03 electron. In our tests such counts followed large changes of a gradient, but not always those of about 10%.", "The remaining notes are on the crystal's structure and ground state.", "The crystal's relaxation began in space group P2_1/c with 24 atoms in the primitive cell, and ended within 0.03 Å of the higher symmetry of space group Pnma."]}, "run_times": {"this_property": ["r²SCAN+rVV10 single point with electric field gradients (24 atoms, 120 k-points): 11 s on 16 vCPUs (AMD EPYC).", "r²SCAN+rVV10 single point (24 atoms, 120 k-points): 13 s on 16 vCPUs (AMD EPYC).", "Together these used 6.4 vCPU-minutes."]}}